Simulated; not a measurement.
{"formula": "SiC", "crystal": "3C-SiC", "space_group": "F-43m", "property": "how much a point defect lowers the lattice thermal conductivity", "of": {"defect": "Ni on C's site", "site": "4c (0.25, 0.25, 0.25)", "charge": 0, "unpaired_electrons": 0, "guest's_distance_from_that_site_in_r²SCAN_Å": 0.3, "masses_amu": {"Ni": 58.7, "C": 12.0}, "1e20_per_cm3_as_percent_of_the_atoms": 0.1}, "series": ["Defects on C's site in 3C-SiC, at a charge of 0, as scatterers of heat", "Ni on C's site in 3C-SiC, at each charge, as a scatterer of heat", "Ni on C's site in different crystals, at a charge of 0, as a scatterer of heat"], "method": {"programs": "VASP 6.6.1 for the forces, phono3py 4.13 for three-phonon scattering and the Boltzmann equation, FourPhonon 1.3 for four-phonon scattering, and our own scripts for the sum over the three lowest branches, isotope scattering (by Tamura's formula), relaxations, force constants and T-matrix", "steps": ["The defect's spin and starting structure were taken from a separate search of ours in VASP, among several structures.", "It was relaxed in r²SCAN in supercells of 64 and 216 sites, and from r²SCAN's structure in HSE06 and in PBEsol in 64, each at that method's own lattice constants. Since one k-point can distort a defect in the small supercell, r²SCAN relaxed it there with 4 symmetric ones, and the force that one alone then leaves was taken out of the other two methods' relaxations. Its distances and stretching constants are given for the large supercell in r²SCAN, and for the small one in the other two.", "In each of those, force constants were calculated for the guest and its first neighbours, and for any far-moved or spin-bearing atoms and their neighbours, by moves of ±0.02 Å, with symmetry used for equivalent atoms. In r²SCAN's small supercell that was done for the nearest 17 atoms, out to about the second neighbours, and every method takes the outer ones' part from there. HSE06 and PBEsol take the change from the small supercell to the large one from r²SCAN. Further out, to about 8 Å, the change in the force constants comes from the defect's strain and the pure crystal's third-order constants.", "Each phonon's rate of scattering is the T-matrix's, which holds to all orders for one defect in an endless crystal (after Mingo and others, 2010). It's averaged over the defect's orientations, multiplied by the concentration, and added to the phonon's other rates. A rate that is given for a frequency is a weighted mean over the phonons within about 12% of it, each scaled to it as the fourth power (or within about 20% and as the square, for the pure crystal's). So near a sharp resonance it can be far from the rate at that very frequency. Mass and bonds interfere, so their separate parts don't add up to the whole. A resonance here is a frequency at which one scattering channel's phase shift rises through an odd multiple of π/2, where that channel scatters as strongly as it can. It may be sharp or very broad, and is counted only if the shift goes on by at least 0.1π before it falls back. The shifts are found with the crystal's spectrum smoothed over about 0.2% of its highest frequency, so a resonance that needs a sharper feature of that spectrum, such as a flat band's edge, isn't counted. In 200 tests on coarser grids of frequencies and wavevectors, 96% gave the same result within 3%. In the others the lowest resonance moved by up to 60%, or was found on only one grid.", "The pure crystal was relaxed in each method, at 0 K and with no thermal expansion. HSE06's was relaxed in r²SCAN with the hybrid's change in the forces and stress added, as found in a supercell of 64 atoms.", "Its harmonic force constants come from moving each atom by ±0.02 Å, in r²SCAN in a supercell of 216 atoms. HSE06's and PBEsol's are those, plus the method's own difference from r²SCAN in 64 atoms. Each supercell has one k-point, away from Γ, and a cutoff of 420 eV. The dipoles' long-range part has VASP's Born charges in PBEsol, and the electronic permittivity in r²SCAN from our DFT code. It's multiplied by 1.02 in HSE06 and 0.92 in PBEsol, as fitted to their distant force constants.", "Its third- and fourth-order constants were fitted to the forces in small, randomly shaken supercells, in r²SCAN and in PBEsol. HSE06 has no fit of its own. It takes r²SCAN's, with the third order multiplied by 1.02, the ratio of the two methods' cubic forces in one shaken supercell.", "The conductivity is the lattice's alone, with three-phonon, four-phonon and natural isotope scattering, and is a mean over directions unless one is named. Relaxation times were summed over a mesh of 29,791 wavevectors, except in the three lowest branches, which our own script summed over 6,000 distinct ones that crowd towards Γ. There the three- and four-phonon rates are interpolated, with the three-phonon ones near Γ calculated on meshes two and four times as fine. For longer waves than were calculated, both are taken to fall as the square of the frequency. What the full solution of the Boltzmann equation adds to the relaxation times' result was taken from a mesh of 9,261 wavevectors, and the tunnelling between branches was added."], "known_error": "This method missed our pass mark against measurements at 300 K. For 11 impurities that give few free carriers, r²SCAN's added thermal resistivity is typically off by a factor of 1.6, either way, where the mark was 1.5. The worst three are off by 2.5 to 3, and the conductivity itself typically by 22%. Of 21 pairs of their samples that differ clearly, 15 are in the right order. A twelfth impurity gave no result. The change in the force constants is cut off beyond the nearest atoms, in every method alike. Against r²SCAN's own forces for a frozen sound wave, on ten dopants, that put the bonds' part of the scattering off by about 10% in the middle of the acoustic band, and by a typical factor of 1.5 (2.7 at worst) at the lowest frequencies tested, either way. Against published calculations of 12 defects, r²SCAN's added resistivity is within 40% for nine. For three shallow dopants it's about two to four times smaller than theirs, which we haven't explained."}, "results": {"r²SCAN": {"mean_conductivity_at_300_K_W_per_m_K": {"pure": 477, "1e17 per cm³": 470, "1e18 per cm³": 427, "1e19 per cm³": 299, "1e20 per cm³": 121, "1e21 per cm³": 29.7}, "defects_per_cm3_that_lower_it_by": {"a tenth": 9.5e+17, "half": 2.1e+19}, "with_1e20_defects_per_cm3": {"fall_at_300_K_percent": 75, "added_thermal_resistivity_at_300_K_m_K_per_kW": 6.2, "conductivity_at_300_K_with_part_of_the_scattering_W_per_m_K": {"the change of mass alone": 243, "the change of the bonds alone": 130}, "other_conductivities_W_per_m_K": {"at 200 K": {"pure": 921, "with_defects": 150}, "at 400 K": {"pure": 317, "with_defects": 103}, "at 600 K": {"pure": 190, "with_defects": 81.0}, "with boundaries that limit free paths to 20 nm, at 300 K": {"pure": 37.9, "with_defects": 26.1}, "with boundaries that limit free paths to 100 nm, at 300 K": {"pure": 115, "with_defects": 49.1}, "with boundaries that limit free paths to 1000 nm, at 300 K": {"pure": 282, "with_defects": 69.4}}, "below_which_half_of_the_heat_is_carried_by_relaxation_times_at_300_K": {"frequency_THz": {"pure": 5.7}, "free_path_nm": {"pure": 470}}, "mean_scattering_rates_of_phonons_at_300_K_per_ns": {"2 THz": {"by_the_defects": 6.7, "by_their_mass_alone": 0.2, "by_their_bonds_alone": 6.2, "in_the_pure_crystal": 1.9}, "3 THz": {"by_the_defects": 210, "by_their_mass_alone": 1.2, "by_their_bonds_alone": 170, "in_the_pure_crystal": 9.2}, "4 THz": {"by_the_defects": 380, "by_their_mass_alone": 5.4, "by_their_bonds_alone": 230, "in_the_pure_crystal": 8.1}, "6 THz": {"by_the_defects": 210, "by_their_mass_alone": 75, "by_their_bonds_alone": 240, "in_the_pure_crystal": 25}, "8 THz": {"by_the_defects": 170, "by_their_mass_alone": 130, "by_their_bonds_alone": 200, "in_the_pure_crystal": 28}, "12 THz": {"by_the_defects": 150, "by_their_mass_alone": 49, "by_their_bonds_alone": 130, "in_the_pure_crystal": 100}}}, "lowest_resonance": {"frequency_THz": 3.4}, "the_guest's_neighbours": [{"to": "2 Si", "distance_Å": 2.06, "stretching_constant_eV_per_Å2": 16.8}, {"to": "2 Si", "distance_Å": 2.13, "stretching_constant_eV_per_Å2": 11.4}], "C's_neighbours_in_the_pure_crystal": [{"to": "4 Si", "distance_Å": 1.89, "stretching_constant_eV_per_Å2": 10.0}], "principal_stiffnesses_against_moving_that_atom_alone_eV_per_Å2": {"Ni": [13.4, 18.6, 32.3], "C in the pure crystal": [25.4, 25.4, 25.4]}}, "HSE06": {"mean_conductivity_at_300_K_W_per_m_K": {"pure": 517, "1e17 per cm³": 509, "1e18 per cm³": 460, "1e19 per cm³": 313, "1e20 per cm³": 121, "1e21 per cm³": 29.3}, "defects_per_cm3_that_lower_it_by": {"a tenth": 8.7e+17, "half": 1.9e+19}, "with_1e20_defects_per_cm3": {"fall_at_300_K_percent": 77, "added_thermal_resistivity_at_300_K_m_K_per_kW": 6.3, "conductivity_at_300_K_with_part_of_the_scattering_W_per_m_K": {"the change of mass alone": 256, "the change of the bonds alone": 131}, "other_conductivities_W_per_m_K": {"at 200 K": {"pure": 986, "with_defects": 149}, "at 400 K": {"pure": 344, "with_defects": 105}, "at 600 K": {"pure": 207, "with_defects": 83.4}, "with boundaries that limit free paths to 20 nm, at 300 K": {"pure": 39.1, "with_defects": 26.7}, "with boundaries that limit free paths to 100 nm, at 300 K": {"pure": 121, "with_defects": 50.5}, "with boundaries that limit free paths to 1000 nm, at 300 K": {"pure": 305, "with_defects": 71.0}}, "below_which_half_of_the_heat_is_carried_by_relaxation_times_at_300_K": {"frequency_THz": {"pure": 5.8}, "free_path_nm": {"pure": 510}}, "mean_scattering_rates_of_phonons_at_300_K_per_ns": {"2 THz": {"by_the_defects": 8.2, "by_their_mass_alone": 0.2, "by_their_bonds_alone": 7.6, "in_the_pure_crystal": 1.9}, "3 THz": {"by_the_defects": 340, "by_their_mass_alone": 1.3, "by_their_bonds_alone": 250, "in_the_pure_crystal": 8.5}, "4 THz": {"by_the_defects": 410, "by_their_mass_alone": 5.4, "by_their_bonds_alone": 200, "in_the_pure_crystal": 7.4}, "6 THz": {"by_the_defects": 210, "by_their_mass_alone": 75, "by_their_bonds_alone": 280, "in_the_pure_crystal": 22}, "8 THz": {"by_the_defects": 170, "by_their_mass_alone": 120, "by_their_bonds_alone": 200, "in_the_pure_crystal": 28}, "12 THz": {"by_the_defects": 150, "by_their_mass_alone": 47, "by_their_bonds_alone": 130, "in_the_pure_crystal": 91}}}, "lowest_resonance": {"frequency_THz": 3.2}, "the_guest's_neighbours": [{"to": "2 Si", "distance_Å": 2.05, "stretching_constant_eV_per_Å2": 16.9}, {"to": "2 Si", "distance_Å": 2.12, "stretching_constant_eV_per_Å2": 11.7}], "C's_neighbours_in_the_pure_crystal": [{"to": "4 Si", "distance_Å": 1.88, "stretching_constant_eV_per_Å2": 10.5}], "principal_stiffnesses_against_moving_that_atom_alone_eV_per_Å2": {"Ni": [12.0, 17.6, 32.1], "C in the pure crystal": [26.1, 26.1, 26.1]}}, "PBEsol": {"mean_conductivity_at_300_K_W_per_m_K": {"pure": 463, "1e17 per cm³": 455, "1e18 per cm³": 413, "1e19 per cm³": 278, "1e20 per cm³": 103, "1e21 per cm³": 23.7}, "defects_per_cm3_that_lower_it_by": {"a tenth": 9e+17, "half": 1.8e+19}, "with_1e20_defects_per_cm3": {"fall_at_300_K_percent": 78, "added_thermal_resistivity_at_300_K_m_K_per_kW": 7.6, "conductivity_at_300_K_with_part_of_the_scattering_W_per_m_K": {"the change of mass alone": 233, "the change of the bonds alone": 110}, "other_conductivities_W_per_m_K": {"at 200 K": {"pure": 892, "with_defects": 124}, "at 400 K": {"pure": 306, "with_defects": 89.3}, "at 600 K": {"pure": 182, "with_defects": 71.4}, "with boundaries that limit free paths to 20 nm, at 300 K": {"pure": 37.5, "with_defects": 25.5}, "with boundaries that limit free paths to 100 nm, at 300 K": {"pure": 113, "with_defects": 47.4}, "with boundaries that limit free paths to 1000 nm, at 300 K": {"pure": 279, "with_defects": 64.7}}, "below_which_half_of_the_heat_is_carried_by_relaxation_times_at_300_K": {"frequency_THz": {"pure": 5.5}, "free_path_nm": {"pure": 510}}, "mean_scattering_rates_of_phonons_at_300_K_per_ns": {"2 THz": {"by_the_defects": 20, "by_their_mass_alone": 0.24, "by_their_bonds_alone": 17, "in_the_pure_crystal": 2.6}, "3 THz": {"by_the_defects": 440, "by_their_mass_alone": 1.5, "by_their_bonds_alone": 520, "in_the_pure_crystal": 8.7}, "4 THz": {"by_the_defects": 340, "by_their_mass_alone": 6.8, "by_their_bonds_alone": 230, "in_the_pure_crystal": 7.2}, "6 THz": {"by_the_defects": 180, "by_their_mass_alone": 100, "by_their_bonds_alone": 210, "in_the_pure_crystal": 25}, "8 THz": {"by_the_defects": 170, "by_their_mass_alone": 95, "by_their_bonds_alone": 180, "in_the_pure_crystal": 32}, "12 THz": {"by_the_defects": 170, "by_their_mass_alone": 52, "by_their_bonds_alone": 150, "in_the_pure_crystal": 100}}}, "lowest_resonance": {"frequency_THz": 2.8}, "the_guest's_neighbours": [{"to": "2 Si", "distance_Å": 2.08, "stretching_constant_eV_per_Å2": 15.4}, {"to": "2 Si", "distance_Å": 2.13, "stretching_constant_eV_per_Å2": 11.5}], "C's_neighbours_in_the_pure_crystal": [{"to": "4 Si", "distance_Å": 1.89, "stretching_constant_eV_per_Å2": 10.1}], "principal_stiffnesses_against_moving_that_atom_alone_eV_per_Å2": {"Ni": [12.1, 17.0, 28.1], "C in the pure crystal": [24.3, 24.3, 24.3]}}}, "agreement": "At 300 K, 1e20 of these defects per cm³ lower the mean conductivity by 75% in r²SCAN, 77% in HSE06 and 78% in PBEsol. So the methods roughly agree on the added resistivity, whose largest value is 1.22 times the smallest. Beside that of the C that it replaces, the guest's mean stiffness is 15% lower in r²SCAN, 21% lower in HSE06 and 21% lower in PBEsol. In every method the change of the bonds alone scatters more than that of mass. The lowest resonance is at 3.4 THz in r²SCAN, 3.2 THz in HSE06 and 2.8 THz in PBEsol.", "structure": {"host": {"cell_in_Å": {"r²SCAN": {"a": 4.354}, "HSE06": {"a": 4.344}, "PBEsol": {"a": 4.358}}, "sites_in_r²SCAN": [["Si", "4a", 0.0, 0.0, 0.0], ["C", "4c", 0.25, 0.25, 0.25]], "starting_structure": "a measured one from the Crystallography Open Database"}, "the_guest's_place_in_r²SCAN_as_fractions_of_the_cell": [0.251, 0.318, 0.249], "nearby_atoms_in_r²SCAN_in_Å_from_the_guest_with_x_along_a_and_y_in_the_plane_of_a_and_b": [["Ni", 0.0, 0.0, 0.0], ["Si", 1.33, 0.86, -1.33], ["Si", -1.33, 0.83, 1.33], ["Si", -1.13, -1.43, -1.1], ["Si", 1.11, -1.43, 1.13], ["C", -2.21, 1.9, 0.02], ["C", -0.02, 1.9, 2.21], ["C", 2.22, 1.91, -0.01], ["C", 0.01, 1.91, -2.22], ["C", -2.18, -0.28, -2.17], ["C", 2.17, -0.28, 2.18], ["C", 2.31, -0.32, -2.31], ["C", 2.18, -2.48, -0.01], ["C", 0.01, -2.48, -2.18], ["C", -2.32, -0.33, 2.32], ["C", -2.2, -2.49, 0.02], ["C", -0.02, -2.49, 2.2], ["Si", -1.08, 2.95, -1.08], ["Si", 1.08, 2.95, 1.08]]}, "notes": {"on all the methods": ["These values are for this defect alone, spread at random, with no clusters or precipitates. The higher concentrations may be far more than the crystal can dissolve.", "Spin–orbit coupling is left out.", "In r²SCAN, the added resistivity at 1e20 per cm³ changes by 8.4% without the finest mesh of wavevectors, by relaxation times, and by 1.4% if the second neighbours' own force constants come from the strain alone.", "In the small supercell, one k-point leaves a force of up to 0.45 eV/Å in r²SCAN on the structure that was relaxed with several. So the defect feels its periodic images strongly there, and the other methods' differences from r²SCAN are less sure.", "The pure crystal's own force constants and scattering rates were calculated once beforehand, in 93 core-hours, which the runs below leave out."], "on HSE06": ["Left free, it lost some of the symmetry of r²SCAN's structure in the small supercell, but gained under 1 meV by that. The single k-point lacks that symmetry too and is the likely cause, so it was relaxed again with the symmetry held, and that is the structure used."], "on PBEsol": ["Force constants that should be equal differ from their mean by up to 0.81 eV/Å², or 3.3% of a host atom's stiffness, so they are rough.", "Left free, it lost some of the symmetry of r²SCAN's structure in the small supercell, but gained only 3 meV by that. The single k-point lacks that symmetry too and is the likely cause, so it was relaxed again with the symmetry held, and that is the structure used."]}, "run_times": ["r²SCAN relaxation in VASP, 3 runs (64 to 216 atoms): 550 to 1,582 s each on 32 vCPUs (AMD EPYC, Intel Xeon).", "r²SCAN relaxation in VASP (64 atoms): 146 s on 16 vCPUs (AMD EPYC).", "r²SCAN force constants in VASP (64 atoms): 1,012 s on 16 vCPUs (AMD EPYC).", "the change in the force constants, and the supercell's stability, 4 runs: 2 to 3 s each on 4 vCPUs (AMD EPYC, Intel Xeon).", "r²SCAN force constants in VASP, 4 runs (216 atoms): 1,072 to 1,604 s each on 32 vCPUs (Intel Xeon).", "the change in the force constants, matched between the supercells, 3 runs: 2 s each on 4 vCPUs (Intel Xeon).", "the T-matrix, and the Boltzmann equation in phono3py, 3 runs: 291 to 442 s each on 16 vCPUs (AMD EPYC, Intel Xeon).", "the scattering's phase shifts, for any resonances, 3 runs: 60 to 97 s each on 16 vCPUs (AMD EPYC, Intel Xeon).", "HSE06 relaxation in VASP, 2 runs (64 atoms): 323 to 437 s each on 16 vCPUs (AMD EPYC).", "HSE06 force constants in VASP (64 atoms): 940 s on 16 vCPUs (Intel Xeon).", "PBEsol relaxation in VASP, 2 runs (64 atoms): 60 to 107 s each on 16 vCPUs (AMD EPYC).", "PBEsol force constants in VASP (64 atoms): 193 s on 16 vCPUs (Intel Xeon)."]}